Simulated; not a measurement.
{"formula": "Ru2TaAl", "space_group": "P4/mmm", "property": "Mössbauer parameters", "of": {"nucleus": "99Ru"}, "method": {"name": "r²SCAN", "program": "dft", "known_error": "In our tests its isomer shifts missed 11 measured ones by 0.06 mm/s on average, of a range of 1.9."}, "notes": ["The parameters are for atoms at rest. Velocities are for the γ ray of 89.4 keV. The coupling is eQVzz, for the excited level's tabulated quadrupole moment Q of +231 mb (Stone, IAEA, INDC(NDS)-0833, 2021).", "The isomer shift is against Ru metal, from the density at the nucleus by a straight line that is fitted to the measured shifts of 11 sites. Four of those are complex ions, which we calculated in salts of our own choice. We haven't compared this nucleus's calculated couplings with measured ones.", "Spin–orbit coupling is left out, which can move the gradients at and beside Ta. In our tests it moved some heavy elements' by next to nothing, and Bi's in Bi₂Se₃ by over half."], "values": {"sites": {"Ru": {"isomer_shift_mm_per_s": -0.24, "quadrupole_coupling_mm_per_s": -0.27, "Vzz_1e21_V_per_m2": -3.43, "asymmetry": 0.03, "Vzz_axis": "at right angles to c"}}}, "structure": {"cell": {"a": 4.31, "c": 3.123}, "sites": [["Ru", "2e", 0, 0.5, 0.5], ["Ta", "1a", 0, 0, 0], ["Al", "1c", 0.5, 0.5, 0]], "relaxed_in": "r²SCAN", "starting_structure": "a calculated one from the Open Quantum Materials Database"}, "ground_state": {"method": "r²SCAN", "program": "dft", "energy_above_hull_meV_per_atom": 77, "magnetic_order": "none"}, "notes_on_the_results": {"notes": ["By Löwdin's projections, Ru's d orbitals hold 7.46 electrons, and dxy + dx²−y² − (dxz + dyz)/2 − dz² is −0.13, with z along the axis of Vzz. These counts move charge from anions to cations, so they compare only between sites with like neighbours, and to about 0.03 electron. A positive imbalance makes Vzz more positive, but uneven p orbitals, which aren't counted, often outweigh it.", "The remaining notes are on the crystal's structure and ground state.", "The crystal lies 77 meV per atom above another structure of this formula, one from the Materials Project in space group Fm-3m."]}, "run_times": {"this_property": ["r²SCAN single point with electric field gradients (4 atoms, 16,900 k-points): 6 s on 16 vCPUs (AMD EPYC).", "r²SCAN single point with electric field gradients (4 atoms, 6,656 k-points): 27 s on 4 vCPUs (Intel Xeon).", "r²SCAN single point (4 atoms, 3,630 k-points): 21 s on 4 vCPUs (Intel Xeon).", "Together these used 4.8 vCPU-minutes."]}}